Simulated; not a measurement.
{"formula": "BaNi4Ga6", "space_group": "P-6m2", "property": "plasma frequency and Fermi velocity", "method": {"name": "r²SCAN", "program": "The DFT code and BoltzTraP2 26.3.1", "known_error": "In our tests on 28 metals, its plasma frequencies missed the measured ones by 13% in the median and were mostly too high, most of all in the magnets Fe and FeSn, at 1.7 and 2.6 times the measured."}, "notes": ["BoltzTraP2 interpolated the bands from 126 irreducible k-points. The sums over the Fermi surface are at 300 K, without spin–orbit coupling. The plasma frequency is Drude's, unscreened. All electrons are taken to have one mean free path λ, which isn't calculated. Correlations that make electrons heavier are left out."], "values": {"plasma_frequency_eV": 4.59, "rms_fermi_velocity_1e5_m_per_s": 5.92, "resistivity_times_mean_free_path_1e-16_ohm_m2": 14.9, "lowest_plasma_frequency_eV": 3.16, "highest_plasma_frequency_eV": 6.58, "resistivity_times_mean_free_path_along_best_axis_1e-16_ohm_m2": 7.64, "resistivity_times_mean_free_path_along_worst_axis_1e-16_ohm_m2": 28.6}, "structure": {"cell": {"a": 7.045, "c": 4.007}, "sites": [["Ba", "1a", 0, 0, 0], ["Ni", "1c", "1/3", "2/3", 0], ["Ni", "3k", 0.7838, 0.2162, 0.5], ["Ga", "3j", 0.5345, 0.4655, 0], ["Ga", "3k", 0.2044, 0.7956, 0.5]], "relaxed_in": "r²SCAN", "starting_structure": "a calculated one from the Alexandria database"}, "ground_state": {"method": "r²SCAN", "program": "dft", "energy_above_hull_meV_per_atom": 114, "magnetic_order": "none"}, "notes_on_the_results": {"notes": ["The plasma frequency is 3.16 eV in the ab plane and 6.58 along c, with a root mean square of 4.59. On their own k-mesh, these sums have 0.36 states per eV and atom at the Fermi level.", "The resistivity times λ is 28.6 × 10⁻¹⁶ Ω m² in the ab plane and 7.64 along c, with a harmonic mean of 14.9."]}, "run_times": {"this_property": ["r²SCAN single point with band energies (11 atoms, 360 k-points, bands at 56 k-points): 62 s on 4 vCPUs (Intel Xeon).", "r²SCAN single point with band energies, 2 runs (11 atoms, 360 k-points): 16 s (bands at 126 k-points) and 21 s (bands at 320 k-points) on 16 vCPUs (AMD EPYC).", "BoltzTraP2, band interpolation and Boltzmann transport, 2 runs (11 atoms, 6 bands): 5 s (56 irreducible k-points) and 5 s (126 irreducible k-points) on 4 vCPUs (AMD EPYC).", "Together these used 15 vCPU-minutes."]}}